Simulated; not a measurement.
{"formula": "BaPr2Sc2O7", "space_group": "P4_2/mnm", "property": "orbital make-up of the electronic states", "method": {"name": "r²SCAN, with Löwdin's projections of the states", "program": "our DFT code", "known_error": "In our tests on 61 crystals, our DFT code and VASP agreed within 0.05 eV on a centre and 1 point on a share nine times in ten, but another choice of orbitals often changes a share by 10 to 60% of itself, and typically moves a centre by 0.1 eV, or by 0.3 for an early metal's d and 0.7 for a metal's p."}, "notes": ["Our DFT code projects the states on free atoms' orbitals, made orthogonal by Löwdin's method, and our own script averages over energy, so counts and shares are approximate.", "A shell's centre is the mean energy of the middle 80% of its filled states, over all its element's atoms, and its marks are the means around their 10% and 90% points. Its count includes its share of the bonds, so a formally empty shell has one too.", "What a shell has below the lowest energy that is counted, as in the 2s bands of N, O and F, is left out, so its count can be short.", "Energies are from the valence-band top, and states are counted down to −12 eV, or −17 for Ba 5p. A shell may have gaps between its marks, so its centre is a mean and needn't be a level. Weight in a distant band can pull a mark far out, and the centre too.", "The shares of the highest filled and the lowest empty state are means over any states that are degenerate with them. Those within 0.3 eV can differ, since a flatter band nearby can outweigh that state.", "The rest of the states lies in shells that aren't named, such as most elements' outer s, or in no orbital, as between the atoms. Most metals' empty p shells aren't projected on, so their neighbours' counts and shares take in part of that weight.", "The empty d shell of Ba is projected on for the shares, and not for the counts.", "The d shells of Ba, Pr and Sc are wide enough to take in part of the neighbours' states, so their weight in the filled states can be too high.", "These states are calculated without spin–orbit coupling, which would split Ba 5p.", "The remaining notes are on the crystal's structure and ground state.", "Pr is calculated as trivalent, with its 4f electrons held in the core, so their moment and levels are left out. Its PAW file is pslibrary's, regenerated with an added f projector that was set by agreement with VASP.", "Pr's filled 4f level can really lie above the anions' bands, and narrow the gap greatly.", "The gap in r²SCAN is usually too narrow, unless a real 4f level lies inside it."], "structure": {"cell": {"a": 5.812, "c": 20.51}, "sites": [["Ba", "4f", 0.2408, 0.2408, 0], ["Pr", "8j", 0.2278, 0.2278, 0.1836], ["Sc", "8j", 0.2436, 0.2436, 0.3996], ["O", "4e", 0, 0, 0.0939], ["O", "4e", 0, 0, 0.3736], ["O", "4g", 0.283, 0.717, 0], ["O", "8h", 0, 0.5, 0.1116], ["O", "8j", 0.3087, 0.3087, 0.2918]], "relaxed_in": "r²SCAN", "starting_structure": "a calculated one from the Materials Project"}, "values": {"filled_shells": {"Ba 5p": {"electrons_per_atom": 5.9, "centre_eV": -10.64, "lower_mark_eV": -10.9, "upper_mark_eV": -9.8}, "Pr 5d": {"electrons_per_atom": 1.2, "centre_eV": -1.99, "lower_mark_eV": -2.9, "upper_mark_eV": -0.8}, "Sc 3d": {"electrons_per_atom": 1.2, "centre_eV": -2.12, "lower_mark_eV": -3.0, "upper_mark_eV": -1.0}, "O 2p": {"electrons_per_atom": 5.0, "centre_eV": -1.47, "lower_mark_eV": -2.7, "upper_mark_eV": -0.3}}, "shares_within_0.3_eV_of_the_valence_band_top_percent": {"O 2p": 93, "Pr 5d": 2, "Sc 3d": 1, "Ba 5d": 1, "the rest": 3}, "shares_within_0.3_eV_of_the_conduction_band_bottom_percent": {"Pr 5d": 49, "Sc 3d": 43, "O 2p": 4, "Ba 5d": 1, "the rest": 2}, "shares_of_the_highest_filled_state_percent": {"O 2p": 92, "Pr 5d": 2, "Ba 5d": 1, "Sc 3d": 1, "the rest": 3}, "shares_of_the_lowest_empty_state_percent": {"Pr 5d": 47, "Sc 3d": 47, "Ba 5d": 2, "O 2p": 2, "the rest": 2}}, "ground_state": {"method": "r²SCAN", "program": "our DFT code", "energy_above_hull_meV_per_atom": 0, "magnetic_order_without_4f_moments": "none"}, "notes_on_the_results": {"notes": ["The highest energy at which Ba 5p holds most of the states is −10.36 eV, and the next band begins 6.95 eV above that."]}, "run_times": {"this_property": ["Our DFT code, r²SCAN single point with density of states, 2 runs (48 atoms, 75 k-points, 300-point k-mesh for the density of states): 87 s to 1.7 min each on 16 vCPUs (AMD EPYC).", "Of these, the runs added for the analysis of the shells (methods run: r²SCAN) used 28 vCPU-minutes.", "Of these, the runs added for the analysis of the band edges (methods run: r²SCAN) used 23 vCPU-minutes.", "A calculation may also rest on runs that weren't added for it."]}}